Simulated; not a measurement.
{"formula": "Sc2ZrSe4", "space_group": "C2/m", "property": "Bader charges", "method": {"name": "r²SCAN, with Bader's analysis of the density", "program": "our DFT code", "known_error": "In our tests on over 100 crystals, our DFT code's and VASP's mean charges of an element differed by 0.01 e in the median, and by about 0.3 e at most, in perchlorates, where our DFT code's match a calculation with all the electrons."}, "notes": ["Sites are numbered by element in the order of the structure's list, and are given only where an element's atoms differ by 0.05 e or more.", "A Bader charge is not an oxidation state: in a salt it's usually smaller, and in an alloy it also counts how the atoms share the space.", "Our own script averages the atoms' charges, and gives any maximum of the density on a bond between two like atoms of a non-metal or metalloid to those atoms.", "Electrons between the atoms, as in an electride, count as an atom's unless the density has a maximum there."], "values": {"mean_charges_e": {"Sc": 1.69, "Zr": 1.67, "Se": -1.26}, "charges_of_unlike_sites_e": {"Se1": -1.23, "Se2": -1.3}, "mean_basin_volumes_Å3": {"Sc": 11.1, "Zr": 15.0, "Se": 31.6}}, "structure": {"cell": {"a": 14.167, "b": 3.863, "c": 6.786, "beta": 118.3}, "sites": [["Sc", "4i", 0.254, 0, 0.2364], ["Zr", "2a", 0, 0, 0], ["Se", "4i", 0.122, 0, 0.7913], ["Se", "4i", 0.371, 0, 0.7061]], "relaxed_in": "r²SCAN", "starting_structure": "a calculated one from the Alexandria database"}, "ground_state": {"method": "r²SCAN", "program": "our DFT code", "energy_above_hull_meV_per_atom": 60, "magnetic_order": "none"}, "run_times": {"this_property": ["Our DFT code, r²SCAN single point with Bader charges (7 atoms, 512 k-points): 27 s on 4 vCPUs (AMD EPYC)."]}}